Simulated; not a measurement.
{"formula": "Ti2NiAl", "space_group": "I4/mmm", "property": "magnetic moments under pressure", "method": {"name": "r²SCAN, from cells of slightly less and more volume with the shape and atoms relaxed, at 0 K", "program": "dft", "known_error": "In our tests of r²SCAN on three strongly magnetic metals, the net moment's fall with pressure was within 12% of the measured one in two of them, but three times too small in YFe₂, and in 29 crystals whose d ln m/d ln V was 1 or more, another meta-GGA found no magnetic order in half, and typically differed by a factor of two in the rest."}, "notes": ["The remaining notes are on the crystal's structure and ground state.", "r²SCAN can give a metal moments that are too large, or that the real one lacks, and can choose the wrong order."], "structure": {"cell": {"a": 4.165, "c": 13.441}, "sites": [["Ti", "4c", 0, 0.5, 0], ["Ti", "4e", 0, 0, 0.1396], ["Ni", "4d", 0, 0.5, 0.25], ["Al", "4e", 0, 0, 0.3548]], "relaxed_in": "r²SCAN", "starting_structure": "a calculated one from the Alexandria database"}, "values": {"log_moment_slope_with_log_volume": 1.67, "hydrostatic_bulk_modulus_GPa": 135}, "ground_state": {"method": "r²SCAN", "program": "dft", "energy_above_hull_meV_per_atom": 24, "magnetic_order": "antiferromagnetic"}, "notes_on_the_results": {"notes": ["With 2% less and more volume (steps of 0.02 in ln V), and the shape and atoms relaxed, in the same magnetic order, the pressure changes by +2.80 and −2.59 GPa, which is a bulk modulus of 135 GPa. Each 1% of volume changes a by 0.29% and c by 0.42%.", "The integral of the spin density's size, which is 0.29 μB per atom, changes by −3.29% when squeezed and by +3.39% when stretched, so d ln m/d ln V is 1.67."]}, "run_times": {"this_property": ["r²SCAN relaxation in a fixed cell, 7 runs (8 atoms, 800 k-points, spin-polarised): from 16 s (2 steps) to 37 s (3 steps) on 16 vCPUs (AMD EPYC), summing to 2.5 min."]}}